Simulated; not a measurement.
{"formula": "NbO2", "space_group": "P4_2/mnm", "property": "a calculation that gave no result", "of": {"calculation": "a core-hole calculation", "settings": {"element": "Nb", "functional": "hse06"}}, "method": {"name": "a core-hole calculation in HSE06, for the crystal as relaxed in r²SCAN", "program": "dft"}, "notes": ["The remaining notes are on the crystal's structure and ground state.", "A real form can lie above another if it is made at high pressure or temperature. DFT can also misrank two forms, as r²SCAN puts rutile above anatase, and hcp Co above bcc."], "structure": {"cell": {"a": 4.94, "c": 2.895}, "sites": [["Nb", "2a", 0, 0, 0], ["O", "4f", 0.2873, 0.2873, 0]], "relaxed_in": "r²SCAN", "starting_structure": "a calculated one from the Materials Project"}, "ground_state": {"method": "r²SCAN", "program": "dft", "energy_above_hull_meV_per_atom": 51, "magnetic_order": "none"}, "notes_on_the_results": {"notes": ["The DFT code gave no binding energy, since with the hole the supercell's moments or occupations changed by more than it allows for a hole.", "The remaining notes are on the crystal's structure and ground state.", "The crystal lies 51 meV per atom above another structure of this formula, one from the Materials Project in space group I4_1/a."]}, "run_times": {"this_calculation": ["HSE06 single point (6 atoms, 600 k-points): 16 s on 16 vCPUs (AMD EPYC).", "HSE06 ΔSCF core-level binding energy from a ground state and a spin-polarised core-hole run, with its final state rejected (48 atoms, 75 k-points): 79 min on 32 vCPUs (AMD EPYC).", "Together these used 42 vCPU-hours."]}}